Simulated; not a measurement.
{"formula": "NH4LiSO4", "space_group": "Pna2_1", "property": "surface energy and band edges", "of": {"face": "(0 1 0)", "termination": "H, with H at 0.83 Å, NO at 0.94 Å and 2 H at 1.44 Å beneath it as cut"}, "method": {"name": "r²SCAN on a slab, with HSE06 for the band edges that are marked so", "program": "dft", "known_error": "In our tests on ten faces, ionisation energies were on average 0.4 eV off in HSE06 and 0.8 in r²SCAN, and up to 1.1 and 1.7 too low (MgO), and seven faces' affinities 0.3 and 0.4 eV off on average, and up to 0.9 and 1.2; the surface energy is untested."}, "notes": ["The cut isn't flat, but goes round some atoms.", "The slab is bare and stoichiometric. A learned potential (PET-OMat) chose its cut and starting positions, from which r²SCAN relaxed it, with its middle held. A reconstruction may have been missed.", "The remaining notes are on the crystal's structure and ground state.", "The gap in r²SCAN is typically 20 to 30% too narrow, by our tests."], "values": {"surface_energy_J_per_m2": 0.29, "ionisation_energy_eV": 6.38, "electron_affinity_eV": 0.41, "ionisation_energy_hse06_eV": 7.25, "electron_affinity_hse06_eV": 0.07, "tensile_surface_stress_averaged_over_directions_N_per_m": 0.0, "outer_atoms_move_out_from_slab_middle_A": {"H": -0.22}}, "structure": {"cell": {"a": 8.744, "b": 9.087, "c": 5.27}, "sites": [["Li", "4a", 0.1827, 0.0876, 0], ["N", "4a", 0.0037, 0.279, 0.4853], ["H", "4a", 0.0089, 0.8229, 0.9063], ["H", "4a", 0.0305, 0.2682, 0.6732], ["H", "4a", 0.093, 0.333, 0.3957], ["H", "4a", 0.0961, 0.6615, 0.9604], ["S", "4a", 0.203, 0.919, 0.4974], ["O", "4a", 0.035, 0.9091, 0.4973], ["O", "4a", 0.2303, 0.2825, 0.8949], ["O", "4a", 0.2422, 0.4426, 0.2619], ["O", "4a", 0.2479, 0.5461, 0.8393]], "relaxed_in": "r²SCAN", "starting_structure": "a calculated one from the Materials Project", "slab": {"atoms": 132, "thickness_A": 27.3, "surface_cell": {"a": 5.27, "b": 8.74, "gamma": 90.0}}}, "ground_state": {"method": "r²SCAN", "program": "dft", "energy_above_hull_meV_per_atom": 0, "magnetic_order": "none"}, "notes_on_the_results": {"notes": ["The cut breaks 4.3 Li–O (1.90 Å) bonds per nm², besides 4.3 H···O (2.30 Å) hydrogen bonds, for the two new faces together."]}, "run_times": {"this_property": ["The learned potential PET-OMat, first guess at the structure, which DFT may not use (44 atoms): 18 s on 4 vCPUs (AMD EPYC).", "The learned potential PET-OMat, screening and relaxations of candidate slabs, 4 runs: from 4.0 min (at most 128 atoms, 1 face) to 20 min (at most 200 atoms, 9 faces) on 16 vCPUs (AMD EPYC), summing to 37 min.", "r²SCAN relaxation in a fixed cell, 6 runs (8 k-points, cell with vacuum): from 38 s (88 atoms, 7 steps) to 2.2 min (132 atoms, 9 steps) on 16 vCPUs, summing to 8.7 min.", "r²SCAN single point, 8 runs (cell with vacuum): from 9 s (88 atoms, 3 k-points) to 59 s (132 atoms, 8 k-points) on 16 vCPUs, summing to 4.0 min.", "r²SCAN single point, 3 runs (44 atoms): from 31 s to 37 s (both of those: 36 k-points) on 4 vCPUs (Intel Xeon), summing to 1.7 min.", "r²SCAN single point with band energies, 2 runs (132 atoms, cell with vacuum): 82 s (8 k-points, bands at 18 k-points) and 2.6 min (12 k-points, bands at 29 k-points) on 16 vCPUs (Intel Xeon).", "r²SCAN single point with band energies, 2 runs (44 atoms, bands at 1 k-point): 21 s (16 k-points) and 24 s (18 k-points) on 4 vCPUs (Intel Xeon).", "HSE06 single point, 3 runs: from 35 s (44 atoms, 18 k-points) to 2.3 min (88 atoms, 6 k-points, cell with vacuum) on 16 vCPUs, summing to 4.3 min.", "Together these used 16 vCPU-hours.", "These runs were for 4 cuts of its faces together."]}}